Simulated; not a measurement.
{"formula": "NaGaNb(PO4)3", "space_group": "R3c", "property": "refractive index and optical absorption", "method": {"name": "r²SCAN by independent particles, moved to HSE06's gap, without excitons, local fields, phonons or spin–orbit coupling", "program": "dft", "known_error": "In our tests on 54 crystals with direct gaps over 1.2 eV, it missed the refractive index measured below the gap by 3% on average, while Abbe numbers were about a quarter too high, and absorption near the edge was often only half the measured."}, "notes": ["The onsets share the error of HSE06's gap. In our tests on 35 oxides of early transition metals to which it gave over 4 eV, HSE06's gap was always wider than the measured one, mostly an edge of absorption, by 1.0 eV on average.", "The remaining notes are on the crystal's structure and ground state.", "In a wide-gap oxide of Ti, V, Nb, Ta, Mo or W, the gap in r²SCAN is typically 0 to 15% below the measured edge of absorption, by our tests."], "values": {"refractive_index_at_long_wavelengths": 1.73, "electronic_permittivity": 2.99, "refractive_index_at_589_nm": 1.77, "refractive_index_at_589_nm_by_polarisation": {"across c": 1.76, "along c": 1.77}, "birefringence_at_long_wavelengths": 0.007, "birefringence_at_589_nm": 0.005, "abbe_number": 28, "onset_of_direct_absorption_at_1_per_μm_eV": 4.49, "onset_above_band_gap_eV": 0.22, "onset_of_direct_absorption_at_10_per_μm_eV": 4.77, "direct_absorption_at_589_nm_per_μm": 0, "efficiency_of_an_ideal_solar_cell_0.5_μm_thick_by_direct_absorption_percent": 0.0}, "structure": {"cell": {"a": 8.578, "c": 21.887}, "sites": [["Na", "6a", 0, 0, 0.0019], ["Ga", "6a", 0, 0, 0.1423], ["Nb", "6a", 0, 0, 0.3543], ["P", "18b", 0.0103, 0.293, 0.2451], ["O", "18b", 0.0255, 0.1946, 0.9095], ["O", "18b", 0.0243, 0.2017, 0.1886], ["O", "18b", 0.1551, 0.4726, 0.9701], ["O", "18b", 0.1715, 0.4789, 0.251]], "relaxed_in": "r²SCAN", "starting_structure": "a calculated one from the Materials Project"}, "ground_state": {"method": "r²SCAN", "program": "dft", "energy_above_hull_meV_per_atom": 3, "magnetic_order": "none"}, "notes_on_the_results": {"notes": ["Every transition is moved up by 1.11 eV, which makes the least direct gap 4.27 eV, as in HSE06. That is also its band gap.", "The transition across r²SCAN's least direct gap, at Γ, is forbidden or nearly so: its Kane energy 2|p|²/m is under 0.01 eV. The first transition at that point whose mean Kane energy is 1 eV or more lies 1.10 eV higher.", "The polarisations' onsets lie close together: their spread, from where one reaches 1 per μm to where all do, is 0.03 eV.", "Up to 11 eV, the mean ε₂, smoothed by 0.1 eV, has peaks of 3.5 at 5.4 eV, 1.4 at 6.4 eV, 1.1 at 7.7 eV and 1.9 at 9.8 eV."]}, "run_times": {"this_property": ["HSE06 single point with band energies (36 atoms, 16 k-points, bands at 2 k-points): 95 s on 16 vCPUs (Intel Xeon).", "r²SCAN single point with independent-particle optics (36 atoms, 50 k-points, 234 bands, k·p interpolation between the k-points): 2.3 min on 4 vCPUs (Intel Xeon).", "r²SCAN single point with independent-particle optics (36 atoms, 50 k-points, 1 k-point for the optics, 65 empty bands): 63 s on 4 vCPUs (Intel Xeon).", "Together these used 39 vCPU-minutes."]}}